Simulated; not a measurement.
{"material": "amorphous Si₀.₇Zr₀.₃O₂ on GaN", "family": "amorphous insulators on GaN and silicon carbide", "design": {"channel": "GaN", "host": "Si", "guest": "Zr", "share": 0.3, "nitrogen": 0}, "what": "one cell of amorphous Si₀.₇Zr₀.₃O₂", "formula": "Zr11O74Si26", "method": "Quenched from the melt with the learned potential PET-MAD, which also gave the vibrations, and relaxed with its cell in r²SCAN (our DFT code). The gap with vibrations is from one snapshot, so its difference from the gap at rest is noisy. A gap is at Γ. It passes over one filled level for every 20 anions, and up to as many empty ones that are spread over fewer than ten atoms. The optical permittivity is from r²SCAN in VASP.", "check_against_measurements": {"summary": "Barriers for holes were compared with 18 photoemission values from three groups, mostly of simple oxides on GaN. A change of insulator within one group's values was 0.63 eV off, against 1.03 eV for predicting no change, but among the metal oxides alone it was hardly better than predicting no change. Barriers for electrons failed the same check (1.6 eV off, no better than no change), and oxynitrides, the interface's own dipole and the other properties are unchecked.", "properties": {"barrier for holes": {"bar": "missed, with an error in a change of 0.63 eV, where 0.5 was allowed and predicting no change gives 1.03", "least_change_taken_as_resolved": "0.65 eV"}}, "failed": {"barrier for electrons": "an error in a change of 1.63 eV, against a bar of 0.50 and 1.60 for predicting no change"}}, "known_limit": "Against 12 measured cases on GaN and SiC, ten of this method's conduction edges were within about 0.8 eV, as often high as low. MgO's was about 3 eV too low, and that of an oxide of Al and Ti 1.5 eV too high. So a change in the barrier for electrons between insulators was no better than predicting none.", "caveats": ["By our own rule, a cell is partly crystallised if its cations' strongest Bragg peak is over half a perfect crystal's. Glassy ones have 0.15 to 0.4 of it, and some lie between.", "The hybrid's gaps of these glasses can miss those of real films by about 2 eV either way. Silica's is 9.9 eV against a measured 8.9 (Afanas'ev and Stesmans, 2000), and MgO's barriers on GaN are 2.3 eV for holes and 0.1 for electrons, against a measured 1.2 and 2.8 (Supardan and colleagues, 2019)."], "quench_ps": 13.8, "partly_crystallised": false, "density_g_cm3": 2.906, "optical_permittivity_zz": 2.623, "gap_ev": {"r2scan": 4.947, "hse06": 6.056, "dielectric_dependent_pbe0": 8.162, "dielectric_dependent_pbe0_with_vibrations": 8.13}, "cations": {"Si": {"anions_around": 4.0, "median_bond_angstrom": 1.622}, "Zr": {"anions_around": 5.727, "median_bond_angstrom": 2.05}}, "largest_force_left_ev_angstrom": 0.029, "structure_from_learned_potential": {"lattice_angstrom": [[11.938, 0.0, 0.0], [0.0, 11.938, 0.0], [0.0, 0.0, 11.938]], "sites_fractional": [["O", 0.1154, 0.1245, 0.0009], ["O", 0.1211, 0.8665, 0.2194], ["O", 0.6962, 0.3755, 0.9265], ["O", 0.5228, 0.3433, 0.4064], ["Si", 0.2119, 0.049, 0.5924], ["Si", 0.7332, 0.1584, 0.6207], ["Si", 0.8859, 0.2852, 0.2012], ["Si", 0.7683, 0.4331, 0.0246], ["O", 0.3468, 0.222, 0.0564], ["O", 0.0761, 0.0648, 0.5881], ["O", 0.9235, 0.39, 0.747], ["Si", 0.5456, 0.4994, 0.6393], ["O", 0.6839, 0.0316, 0.6211], ["O", 0.9159, 0.9353, 0.6513], ["O", 0.6488, 0.4496, 0.5625], ["Zr", 0.5861, 0.2797, 0.8359], ["Si", 0.454, 0.7517, 0.3156], ["O", 0.897, 0.0822, 0.0365], ["O", 0.2756, 0.051, 0.4749], ["Si", 0.4078, 0.3583, 0.4821], ["O", 0.7935, 0.9686, 0.851], ["Si", 0.9648, 0.38, 0.8759], ["O", 0.7911, 0.7832, 0.7356], ["Si", 0.4956, 0.7375, 0.5621], ["O", 0.3762, 0.0108, 0.2006], ["O", 0.8833, 0.6722, 0.8998], ["Si", 0.994, 0.175, 0.0117], ["O", 0.6873, 0.5365, 0.0556], ["O", 0.5916, 0.0981, 0.2865], ["O", 0.9282, 0.3395, 0.3147], ["O", 0.0848, 0.4468, 0.4143], ["O", 0.4941, 0.6961, 0.4338], ["O", 0.5604, 0.9321, 0.7806], ["Si", 0.6483, 0.3518, 0.4702], ["O", 0.7192, 0.359, 0.3576], ["O", 0.807, 0.1678, 0.2166], ["O", 0.036, 0.5517, 0.639], ["O", 0.4339, 0.4509, 0.5779], ["O", 0.5561, 0.4566, 0.7666], ["Si", 0.9179, 0.4844, 0.6508], ["Zr", 0.5708, 0.5374, 0.9314], ["Zr", 0.9834, 0.9072, 0.3293], ["O", 0.6729, 0.6343, 0.8453], ["O", 0.1593, 0.7287, 0.6538], ["O", 0.3444, 0.8266, 0.3421], ["O", 0.4547, 0.6561, 0.9743], ["O", 0.8696, 0.948, 0.2134], ["O", 0.503, 0.9083, 0.0158], ["Zr", 0.3102, 0.5723, 0.1473], ["O", 0.8976, 0.4257, 0.5284], ["Zr", 0.6375, 0.9871, 0.9175], ["Si", 0.1653, 0.588, 0.6414], ["O", 0.2546, 0.7355, 0.0851], ["O", 0.4328, 0.6581, 0.2217], ["O", 0.229, 0.5417, 0.752], ["O", 0.0903, 0.4285, 0.8807], ["O", 0.235, 0.927, 0.0294], ["Zr", 0.2546, 0.9659, 0.333], ["Si", 0.7926, 0.6621, 0.795], ["O", 0.5509, 0.8376, 0.2701], ["Zr", 0.2494, 0.0934, 0.0965], ["Si", 0.8178, 0.0458, 0.1398], ["Si", 0.3999, 0.1632, 0.6465], ["O", 0.2195, 0.5618, 0.2883], ["O", 0.5666, 0.8516, 0.5748], ["O", 0.9485, 0.0487, 0.4123], ["Zr", 0.5384, 0.9753, 0.187], ["O", 0.5897, 0.1376, 0.9257], ["O", 0.9593, 0.2479, 0.9036], ["O", 0.0263, 0.2484, 0.4855], ["Si", 0.4304, 0.3271, 0.07], ["Si", 0.2094, 0.4964, 0.4051], ["O", 0.3098, 0.8071, 0.8179], ["O", 0.3029, 0.3977, 0.4087], ["Si", 0.1711, 0.5374, 0.88], ["O", 0.3878, 0.2376, 0.5345], ["O", 0.1749, 0.0858, 0.2398], ["O", 0.3807, 0.4251, 0.1477], ["Si", 0.9813, 0.3659, 0.4365], ["Si", 0.8667, 0.8913, 0.7691], ["O", 0.5444, 0.6349, 0.6357], ["Si", 0.9741, 0.128, 0.5184], ["Si", 0.5689, 0.965, 0.6495], ["Si", 0.0016, 0.739, 0.911], ["O", 0.9895, 0.2594, 0.1212], ["O", 0.2104, 0.922, 0.6501], ["O", 0.041, 0.7907, 0.0313], ["O", 0.8656, 0.1532, 0.5934], ["Si", 0.1563, 0.832, 0.0926], ["O", 0.1235, 0.9038, 0.4352], ["O", 0.8927, 0.4489, 0.9703], ["Zr", 0.038, 0.8567, 0.5733], ["O", 0.6949, 0.0074, 0.0943], ["O", 0.6703, 0.2281, 0.5213], ["O", 0.4642, 0.0462, 0.6186], ["O", 0.9865, 0.8445, 0.8251], ["Si", 0.273, 0.8066, 0.6894], ["O", 0.3699, 0.7666, 0.6075], ["O", 0.9411, 0.8026, 0.4518], ["O", 0.0985, 0.6535, 0.875], ["O", 0.7064, 0.2235, 0.7344], ["Zr", 0.6401, 0.2488, 0.2549], ["O", 0.8278, 0.5747, 0.6953], ["O", 0.5434, 0.2834, 0.134], ["Zr", 0.3765, 0.8007, 0.9718], ["O", 0.4571, 0.2328, 0.743], ["O", 0.4758, 0.3815, 0.9532], ["O", 0.2246, 0.5682, 0.5219], ["O", 0.2482, 0.5341, 0.9875], ["O", 0.7864, 0.3571, 0.1397], ["O", 0.271, 0.1309, 0.6804]]}, "structure_after_r2scan": {"lattice_angstrom": [[12.019, 0.024, 0.373], [0.024, 12.28, -0.059], [0.373, -0.059, 11.309]], "sites_fractional": [["O", 0.137, 0.1356, 0.977], ["O", 0.1073, 0.8847, 0.2194], ["O", 0.7084, 0.2926, 0.9473], ["O", 0.5447, 0.3211, 0.4323], ["Si", 0.1985, 0.0486, 0.6078], ["Si", 0.7277, 0.1385, 0.6536], ["Si", 0.8928, 0.2825, 0.1937], ["Si", 0.7566, 0.395, 0.0152], ["O", 0.3336, 0.2692, 0.099], ["O", 0.0713, 0.0892, 0.6159], ["O", 0.96, 0.3936, 0.7237], ["Si", 0.5455, 0.5164, 0.6306], ["O", 0.6818, 0.0362, 0.5804], ["O", 0.9215, 0.9229, 0.637], ["O", 0.6549, 0.46, 0.5599], ["Zr", 0.568, 0.2337, 0.8819], ["Si", 0.4458, 0.7914, 0.2916], ["O", 0.9238, 0.0734, 0.024], ["O", 0.2588, 0.0621, 0.4777], ["Si", 0.4177, 0.3542, 0.491], ["O", 0.8012, 0.9353, 0.8565], ["Si", 0.9709, 0.3667, 0.8619], ["O", 0.7978, 0.7631, 0.7212], ["Si", 0.497, 0.7485, 0.5338], ["O", 0.3725, 0.0349, 0.1914], ["O", 0.8712, 0.6825, 0.916], ["Si", 0.0099, 0.1713, 0.9884], ["O", 0.6699, 0.4928, 0.0326], ["O", 0.5983, 0.109, 0.2829], ["O", 0.9424, 0.3443, 0.3021], ["O", 0.1112, 0.4161, 0.4087], ["O", 0.4848, 0.7126, 0.3974], ["O", 0.5679, 0.9332, 0.7559], ["Si", 0.661, 0.337, 0.5101], ["O", 0.7462, 0.302, 0.4037], ["O", 0.8188, 0.1668, 0.2089], ["O", 0.0327, 0.5837, 0.6342], ["O", 0.4387, 0.4564, 0.577], ["O", 0.5439, 0.4873, 0.7677], ["Si", 0.9276, 0.4967, 0.6462], ["Zr", 0.5464, 0.5425, 0.9334], ["Zr", 0.9675, 0.9138, 0.3389], ["O", 0.6619, 0.6474, 0.8653], ["O", 0.1793, 0.723, 0.6544], ["O", 0.3346, 0.8548, 0.3418], ["O", 0.4253, 0.6567, 0.9615], ["O", 0.8658, 0.9525, 0.2131], ["O", 0.5169, 0.8993, 0.0028], ["Zr", 0.3099, 0.5986, 0.1297], ["O", 0.9116, 0.4487, 0.5141], ["Zr", 0.6424, 0.9822, 0.8981], ["Si", 0.1679, 0.589, 0.6419], ["O", 0.2273, 0.7413, 0.0727], ["O", 0.4162, 0.7251, 0.1737], ["O", 0.2166, 0.5305, 0.7538], ["O", 0.0868, 0.4167, 0.8999], ["O", 0.2403, 0.9367, 0.0342], ["Zr", 0.2381, 0.9828, 0.3289], ["Si", 0.7855, 0.6587, 0.8089], ["O", 0.5431, 0.8774, 0.2551], ["Zr", 0.2575, 0.121, 0.0917], ["Si", 0.8287, 0.0471, 0.1281], ["Si", 0.3968, 0.1525, 0.654], ["O", 0.2365, 0.5555, 0.2845], ["O", 0.5734, 0.8565, 0.538], ["O", 0.9433, 0.0534, 0.4288], ["Zr", 0.5373, 0.0097, 0.1628], ["O", 0.5381, 0.1093, 0.9846], ["O", 0.9715, 0.2358, 0.8732], ["O", 0.0031, 0.2502, 0.4946], ["Si", 0.4365, 0.3533, 0.0944], ["Si", 0.2274, 0.4796, 0.3987], ["O", 0.3123, 0.8177, 0.8201], ["O", 0.3314, 0.3927, 0.3964], ["Si", 0.159, 0.5263, 0.8905], ["O", 0.3767, 0.2464, 0.5573], ["O", 0.1662, 0.1025, 0.2324], ["O", 0.4257, 0.4819, 0.1273], ["Si", 0.9895, 0.3639, 0.4308], ["Si", 0.8708, 0.8681, 0.7567], ["O", 0.5432, 0.6456, 0.6045], ["Si", 0.9681, 0.1303, 0.5406], ["Si", 0.5698, 0.9668, 0.6177], ["Si", 0.9958, 0.7348, 0.9112], ["O", 0.9917, 0.2623, 0.096], ["O", 0.1978, 0.9186, 0.652], ["O", 0.034, 0.8153, 0.0164], ["O", 0.8593, 0.1482, 0.6315], ["Si", 0.1463, 0.8484, 0.0842], ["O", 0.11, 0.9118, 0.4449], ["O", 0.8743, 0.4268, 0.9461], ["Zr", 0.0404, 0.8222, 0.5719], ["O", 0.7096, 0.0194, 0.0755], ["O", 0.6666, 0.2536, 0.6201], ["O", 0.4648, 0.0469, 0.5964], ["O", 0.9932, 0.8129, 0.7932], ["Si", 0.276, 0.8152, 0.6877], ["O", 0.3774, 0.787, 0.5953], ["O", 0.9452, 0.7854, 0.4435], ["O", 0.0823, 0.6359, 0.8947], ["O", 0.6853, 0.1226, 0.7923], ["Zr", 0.6499, 0.2532, 0.2694], ["O", 0.8256, 0.5578, 0.719], ["O", 0.5358, 0.3057, 0.1699], ["Zr", 0.3774, 0.8119, 0.9807], ["O", 0.4591, 0.2037, 0.761], ["O", 0.4859, 0.367, 0.9558], ["O", 0.2312, 0.5536, 0.5193], ["O", 0.2403, 0.524, 0.9947], ["O", 0.7858, 0.3552, 0.1521], ["O", 0.2733, 0.1113, 0.7003]]}, "run_times": ["r²SCAN and HSE06 on the channel's crystal in our DFT code (4 atoms): 11 s on 16 vCPUs (Intel Xeon).", "melt, quench and vibrations of the glass with PET-MAD, 6 runs (111 atoms): 1,100 to 2,789 s each on 4 vCPUs (AMD EPYC, Intel Xeon).", "r²SCAN relaxation of the glass in our DFT code, 6 runs (111 atoms): 137 to 367 s each on 16 vCPUs (AMD EPYC, Intel Xeon).", "levels of the glass in our DFT code, once with HSE06 and twice with dielectric-dependent PBE0, 6 runs (111 atoms): 236 to 490 s each on 16 vCPUs (AMD EPYC, Intel Xeon).", "melt and quench of the insulator on the channel with PET-MAD, 10 runs (297 atoms): 1,369 to 2,384 s each on 16 vCPUs (AMD EPYC, Intel Xeon).", "r²SCAN relaxation of the stack in our DFT code, 10 runs (387 atoms): 359 to 660 s each on 16 vCPUs (AMD EPYC, Intel Xeon)."]}